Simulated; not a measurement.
{"formula": "HfVO4", "space_group": "C2/m", "property": "magnetic ground state among collinear orders", "method": {"name": "r²SCAN+U (U = 1 eV on V)", "program": "dft", "known_error": "On oxides and halides with a U in our tests, it told rightly whether a magnet has a net moment or is an antiferromagnet in 158 of 184, missed measured ordered moments by 0.3 μB on average, and gave an order to 10 of 11 that really have none."}, "notes": ["The moments are spins alone, and a site's is that within a sphere whose radius is about 0.4 of its atom's shortest bond.", "A label such as O2 counts that element's sites, in the structure's order.", "The values with spin–orbit coupling rest on a further run, with no atom moved and the spins started along c. All the others leave it out.", "A U can give moments to a compound with one d electron that really has none, as it does the metal SrVO₃, and VO₂, whose ions really pair."], "caution": "Some of these results are doubtful; see the notes after them.", "values": {"magnetic_order": "ferromagnetic", "kind_of_order_is_decided_in_this_method": false, "net_moment_μB_per_formula_unit": 1.0, "magnetisation_T": 0.15, "site_moments_μB": {"V": 0.74, "O2": -0.08}, "with_spin_orbit": {"sizes_of_spin_moments_μB": {"V": 0.74}, "net_spin_moment_μB_per_formula_unit": 1.0}, "without_it_on_the_same_k_points": {"sizes_of_spin_moments_μB": {"V": 0.74}, "net_spin_moment_μB_per_formula_unit": 1.0}, "list_of_orders": [{"order": "spins opposed in none of the V–V pairs at 3.31 Å, none at 3.86 Å, none at 4.91 Å and all at 5.32 Å", "energy_meV_per_magnetic_atom": -0.2}, {"order": "spins opposed in all of the V–V pairs at 3.31 Å, none at 3.86 Å, none at 4.91 Å and none at 5.32 Å", "energy_meV_per_magnetic_atom": -0.1}, {"order": "spins opposed in none of the V–V pairs at 3.31 Å, none at 3.86 Å, all at 4.91 Å and none at 5.32 Å", "energy_meV_per_magnetic_atom": 0.0}, {"order": "spins opposed in all of the V–V pairs at 3.31 Å, none at 3.86 Å, all at 4.91 Å and all at 5.32 Å", "energy_meV_per_magnetic_atom": 0.0}, {"order": "parallel spins", "energy_meV_per_magnetic_atom": 0}, {"order": "spins opposed in half of the V–V pairs at 3.31 Å, all at 3.86 Å, half at 4.91 Å and none at 5.32 Å", "energy_meV_per_magnetic_atom": 3.0}]}, "structure": {"cell": {"a": 12.718, "b": 3.86, "c": 6.651, "beta": 107.38}, "sites": [["Hf", "4i", 0.1049, 0, 0.2097], ["V", "4i", 0.1952, 0, 0.7932], ["O", "4i", 0.0605, 0, 0.8788], ["O", "4i", 0.1287, 0, 0.5346], ["O", "4i", 0.265, 0, 0.1407], ["O", "4i", 0.3465, 0, 0.7681]], "relaxed_in": "r²SCAN+U (U = 1 eV on V)", "starting_structure": "a calculated one from the Alexandria database"}, "ground_state": {"method": "r²SCAN+U", "program": "dft", "energy_above_hull_meV_per_atom": 45}, "notes_on_the_results": {"notes": ["By their coarse meshes of k-points, the list's energies can be several meV off.", "The magnetic order is undecided, since the lowest states are too close to rank with confidence. One of them has opposed spins and no net moment, and the values are for another. The pairs that O bridges at over 140° are V–O–V at 3.86 Å (148°).", "No state is clearly lower than this one, of those found from 14 collinear starts. The list's distances and energies, per V, are from rougher runs with fewer k-points, on the structure relaxed from parallel spins. With the full k-points, and relaxed only where that promised a gain, the best other state lies 0.2 meV per V lower. That is so slight that parallel spins are shown by convention. The gap depends on the order: in r²SCAN+U and on the same k-points, another state, with opposed spins and no net moment, has a gap that is 0.09 eV wider. In the rougher runs, an opposed order at +1.6 meV per V has a gap in r²SCAN+U that is 0.19 eV wider than parallel spins'. The list leaves out further states, from +0.2 up.", "The electrons with a U may settle in several states, and this is the lowest that a search found in this cell."]}}